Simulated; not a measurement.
{"material": "amorphous ScYO₃ on 4H-SiC", "family": "amorphous insulators on GaN and silicon carbide", "design": {"channel": "4H-SiC", "host": "Y", "guest": "Sc", "share": 0.5, "nitrogen": 0}, "what": "one cell of amorphous ScYO₃", "formula": "Sc20Y20O60", "method": "Quenched from the melt with the learned potential PET-MAD, which also gave the vibrations, and relaxed with its cell in r²SCAN (our DFT code). The gap with vibrations is from one snapshot, so its difference from the gap at rest is noisy. A gap is at Γ. It passes over one filled level for every 20 anions, and up to as many empty ones that are spread over fewer than ten atoms. The optical permittivity is from r²SCAN in VASP.", "check_against_measurements": {"summary": "Barriers for holes were compared with 18 photoemission values from three groups, mostly of simple oxides on GaN. A change of insulator within one group's values was 0.63 eV off, against 1.03 eV for predicting no change, but among the metal oxides alone it was hardly better than predicting no change. Barriers for electrons failed the same check (1.6 eV off, no better than no change), and oxynitrides, the interface's own dipole and the other properties are unchecked.", "properties": {"barrier for holes": {"bar": "missed, with an error in a change of 0.63 eV, where 0.5 was allowed and predicting no change gives 1.03", "least_change_taken_as_resolved": "0.65 eV"}}, "failed": {"barrier for electrons": "an error in a change of 1.63 eV, against a bar of 0.50 and 1.60 for predicting no change"}}, "known_limit": "Against 12 measured cases on GaN and SiC, ten of this method's conduction edges were within about 0.8 eV, as often high as low. MgO's was about 3 eV too low, and that of an oxide of Al and Ti 1.5 eV too high. So a change in the barrier for electrons between insulators was no better than predicting none.", "caveats": ["By our own rule, a cell is partly crystallised if its cations' strongest Bragg peak is over half a perfect crystal's. Glassy ones have 0.15 to 0.4 of it, and some lie between.", "The hybrid's gaps of these glasses can miss those of real films by about 2 eV either way. Silica's is 9.9 eV against a measured 8.9 (Afanas'ev and Stesmans, 2000), and MgO's barriers on GaN are 2.3 eV for holes and 0.1 for electrons, against a measured 1.2 and 2.8 (Supardan and colleagues, 2019)."], "quench_ps": 14.1, "partly_crystallised": false, "density_g_cm3": 4.296, "optical_permittivity_zz": 3.947, "gap_ev": {"r2scan": 4.149, "hse06": 5.15, "dielectric_dependent_pbe0": 5.922, "dielectric_dependent_pbe0_with_vibrations": 5.727}, "cations": {"Sc": {"anions_around": 5.6, "median_bond_angstrom": 2.096}, "Y": {"anions_around": 6.35, "median_bond_angstrom": 2.284}}, "largest_force_left_ev_angstrom": 0.026, "structure_from_learned_potential": {"lattice_angstrom": [[11.216, 0.0, 0.0], [0.0, 11.216, 0.0], [0.0, 0.0, 11.216]], "sites_fractional": [["O", 0.1848, 0.4196, 0.9758], ["Sc", 0.2597, 0.1937, 0.6054], ["Sc", 0.3687, 0.4358, 0.4726], ["Sc", 0.608, 0.1228, 0.2151], ["O", 0.1587, 0.8566, 0.438], ["O", 0.6325, 0.0401, 0.5575], ["O", 0.1913, 0.2382, 0.7762], ["Sc", 0.0207, 0.7385, 0.0892], ["Sc", 0.195, 0.2299, 0.9789], ["Y", 0.0322, 0.8935, 0.5912], ["O", 0.3157, 0.828, 0.0139], ["O", 0.9178, 0.3259, 0.3992], ["Sc", 0.4953, 0.9337, 0.6651], ["Y", 0.4941, 0.1655, 0.9367], ["O", 0.3936, 0.8027, 0.754], ["O", 0.0158, 0.4799, 0.7597], ["O", 0.9654, 0.7547, 0.282], ["O", 0.5596, 0.6672, 0.9227], ["Sc", 0.7532, 0.3744, 0.4451], ["O", 0.5657, 0.2542, 0.1051], ["Y", 0.9937, 0.159, 0.4699], ["Sc", 0.7785, 0.8574, 0.7821], ["O", 0.0995, 0.468, 0.3247], ["O", 0.6408, 0.2438, 0.3551], ["O", 0.6415, 0.7996, 0.679], ["Y", 0.2868, 0.6991, 0.6069], ["O", 0.3248, 0.1221, 0.0306], ["Y", 0.129, 0.6668, 0.3541], ["O", 0.7024, 0.7236, 0.4308], ["Sc", 0.7525, 0.6485, 0.5926], ["O", 0.7002, 0.3014, 0.6124], ["O", 0.1921, 0.1847, 0.4361], ["Y", 0.7505, 0.3104, 0.0036], ["O", 0.4394, 0.8097, 0.5151], ["O", 0.2244, 0.6209, 0.7832], ["O", 0.0538, 0.6987, 0.9165], ["O", 0.2215, 0.3868, 0.5832], ["Sc", 0.2344, 0.7769, 0.8652], ["O", 0.6592, 0.553, 0.7076], ["O", 0.5702, 0.0315, 0.7977], ["O", 0.8727, 0.0057, 0.7612], ["Y", 0.7197, 0.1407, 0.727], ["Y", 0.9076, 0.0301, 0.9785], ["O", 0.8131, 0.4781, 0.8893], ["Y", 0.4911, 0.679, 0.3758], ["O", 0.8473, 0.502, 0.5593], ["Sc", 0.683, 0.9098, 0.097], ["O", 0.4473, 0.0992, 0.3245], ["O", 0.6357, 0.2702, 0.8465], ["Sc", 0.5255, 0.671, 0.7537], ["O", 0.8828, 0.6226, 0.0804], ["O", 0.3833, 0.052, 0.5731], ["Y", 0.0413, 0.9541, 0.2782], ["O", 0.9283, 0.3524, 0.0857], ["O", 0.0951, 0.0733, 0.6236], ["O", 0.8655, 0.2412, 0.8335], ["O", 0.4146, 0.8259, 0.2536], ["O", 0.5333, 0.4932, 0.4298], ["O", 0.9934, 0.1379, 0.2732], ["Sc", 0.0044, 0.3129, 0.2363], ["O", 0.0632, 0.1264, 0.9352], ["O", 0.9138, 0.9756, 0.4552], ["O", 0.4145, 0.5431, 0.671], ["O", 0.4342, 0.2872, 0.5705], ["O", 0.7372, 0.4787, 0.3063], ["Sc", 0.2768, 0.1928, 0.2811], ["Y", 0.559, 0.4118, 0.2365], ["Y", 0.2479, 0.4683, 0.1737], ["Y", 0.0416, 0.4416, 0.5233], ["O", 0.8861, 0.7529, 0.6773], ["Sc", 0.7198, 0.6027, 0.9868], ["Y", 0.4608, 0.7137, 0.0863], ["O", 0.7518, 0.0982, 0.0676], ["Sc", 0.5255, 0.1663, 0.4788], ["O", 0.6595, 0.4742, 0.0761], ["Sc", 0.3509, 0.9652, 0.119], ["O", 0.0887, 0.6372, 0.5548], ["O", 0.3109, 0.6096, 0.4285], ["Sc", 0.0421, 0.6551, 0.7367], ["Y", 0.7304, 0.9188, 0.4422], ["O", 0.231, 0.0101, 0.2464], ["Sc", 0.0252, 0.1715, 0.7615], ["O", 0.9641, 0.2812, 0.6252], ["O", 0.5279, 0.9917, 0.0814], ["O", 0.6544, 0.7329, 0.1472], ["O", 0.0089, 0.9147, 0.0943], ["O", 0.362, 0.3533, 0.3068], ["O", 0.1477, 0.8209, 0.7179], ["Y", 0.9963, 0.4924, 0.9663], ["O", 0.7866, 0.8576, 0.9551], ["O", 0.1585, 0.6445, 0.1576], ["O", 0.4061, 0.3231, 0.8447], ["Y", 0.5417, 0.3861, 0.7125], ["Y", 0.7965, 0.6492, 0.2594], ["Sc", 0.8466, 0.3967, 0.7266], ["O", 0.1737, 0.2796, 0.1637], ["Y", 0.3379, 0.9414, 0.4049], ["O", 0.4287, 0.5605, 0.1902], ["O", 0.698, 0.968, 0.2671], ["Y", 0.2552, 0.4291, 0.7808]]}, "structure_after_r2scan": {"lattice_angstrom": [[11.201, -0.149, -0.071], [-0.149, 11.285, -0.163], [-0.071, -0.163, 11.126]], "sites_fractional": [["O", 0.1884, 0.4214, 0.9789], ["Sc", 0.2602, 0.1943, 0.6055], ["Sc", 0.3715, 0.4381, 0.4789], ["Sc", 0.6105, 0.1256, 0.2159], ["O", 0.1578, 0.8513, 0.4381], ["O", 0.6316, 0.0407, 0.5562], ["O", 0.1915, 0.2388, 0.7776], ["Sc", 0.0192, 0.7403, 0.0865], ["Sc", 0.2004, 0.2323, 0.9784], ["Y", 0.0311, 0.8925, 0.5908], ["O", 0.3166, 0.8268, 0.0158], ["O", 0.9185, 0.319, 0.4001], ["Sc", 0.4941, 0.9348, 0.6631], ["Y", 0.4937, 0.1684, 0.9387], ["O", 0.3933, 0.8045, 0.7529], ["O", 0.021, 0.4773, 0.7628], ["O", 0.9622, 0.7516, 0.2775], ["O", 0.5505, 0.6565, 0.9198], ["Sc", 0.7571, 0.3699, 0.4485], ["O", 0.5721, 0.258, 0.1074], ["Y", 0.9939, 0.1549, 0.4684], ["Sc", 0.783, 0.8571, 0.7767], ["O", 0.0985, 0.4624, 0.3266], ["O", 0.6377, 0.2473, 0.3593], ["O", 0.6409, 0.8038, 0.6748], ["Y", 0.2834, 0.7001, 0.6029], ["O", 0.3266, 0.1267, 0.0399], ["Y", 0.1207, 0.6623, 0.3523], ["O", 0.7016, 0.7221, 0.4247], ["Sc", 0.7512, 0.6426, 0.5859], ["O", 0.7002, 0.3017, 0.6178], ["O", 0.1925, 0.1832, 0.4333], ["Y", 0.7529, 0.3139, 0.009], ["O", 0.4361, 0.8118, 0.5136], ["O", 0.2249, 0.622, 0.7786], ["O", 0.057, 0.7001, 0.9138], ["O", 0.222, 0.3839, 0.5853], ["Sc", 0.2358, 0.7777, 0.8628], ["O", 0.6594, 0.5606, 0.7107], ["O", 0.5653, 0.0371, 0.798], ["O", 0.8753, 0.0072, 0.756], ["Y", 0.7185, 0.1409, 0.7291], ["Y", 0.9085, 0.0352, 0.9839], ["O", 0.8136, 0.4736, 0.8892], ["Y", 0.4874, 0.6801, 0.3742], ["O", 0.8501, 0.4978, 0.5667], ["Sc", 0.6823, 0.914, 0.0954], ["O", 0.4461, 0.0984, 0.3215], ["O", 0.6361, 0.2717, 0.85], ["Sc", 0.5235, 0.6743, 0.7494], ["O", 0.879, 0.629, 0.0691], ["O", 0.3837, 0.054, 0.5722], ["Y", 0.0402, 0.9512, 0.2788], ["O", 0.931, 0.3601, 0.0903], ["O", 0.0973, 0.0726, 0.621], ["O", 0.8676, 0.2401, 0.8384], ["O", 0.416, 0.8282, 0.2526], ["O", 0.534, 0.5013, 0.4346], ["O", 0.9926, 0.1327, 0.2689], ["Sc", 0.0064, 0.3085, 0.2373], ["O", 0.0655, 0.1273, 0.9358], ["O", 0.913, 0.9714, 0.4532], ["O", 0.4139, 0.5421, 0.6672], ["O", 0.4359, 0.2892, 0.5723], ["O", 0.7404, 0.478, 0.3164], ["Sc", 0.2779, 0.1905, 0.2768], ["Y", 0.5593, 0.4132, 0.2416], ["Y", 0.2482, 0.4672, 0.1806], ["Y", 0.0443, 0.4366, 0.5245], ["O", 0.8865, 0.7494, 0.6731], ["Sc", 0.7166, 0.5999, 0.9761], ["Y", 0.4593, 0.7117, 0.0854], ["O", 0.7533, 0.1044, 0.0712], ["Sc", 0.5244, 0.166, 0.4808], ["O", 0.6673, 0.4842, 0.0862], ["Sc", 0.3546, 0.9665, 0.1214], ["O", 0.0877, 0.6319, 0.5526], ["O", 0.3068, 0.6052, 0.4238], ["Sc", 0.0401, 0.6529, 0.7343], ["Y", 0.727, 0.9161, 0.4409], ["O", 0.2293, 0.0055, 0.2459], ["Sc", 0.024, 0.168, 0.762], ["O", 0.9632, 0.2757, 0.6267], ["O", 0.5295, 0.9967, 0.0803], ["O", 0.6524, 0.7394, 0.1411], ["O", 0.0039, 0.9143, 0.0935], ["O", 0.3648, 0.3523, 0.309], ["O", 0.1459, 0.8194, 0.7163], ["Y", 0.0017, 0.4951, 0.9698], ["O", 0.7838, 0.8653, 0.9507], ["O", 0.1483, 0.6336, 0.1541], ["O", 0.4066, 0.3268, 0.8489], ["Y", 0.5444, 0.3885, 0.7192], ["Y", 0.7895, 0.6436, 0.2473], ["Sc", 0.8518, 0.3914, 0.7285], ["O", 0.1738, 0.2793, 0.1637], ["Y", 0.3357, 0.9407, 0.4034], ["O", 0.4317, 0.5622, 0.1938], ["O", 0.6977, 0.9743, 0.2682], ["Y", 0.2556, 0.4316, 0.7839]]}, "run_times": ["r²SCAN and HSE06 on the channel's crystal in our DFT code (8 atoms): 8 s on 16 vCPUs (Intel Xeon).", "melt, quench and vibrations of the glass with PET-MAD, 6 runs (100 atoms): 1,968 to 2,043 s each on 4 vCPUs (AMD EPYC).", "r²SCAN relaxation of the glass in our DFT code, 6 runs (100 atoms): 74 to 296 s each on 16 vCPUs (AMD EPYC).", "levels of the glass in our DFT code, once with HSE06 and twice with dielectric-dependent PBE0, 6 runs (100 atoms): 212 to 437 s each on 16 vCPUs (AMD EPYC, Intel Xeon).", "melt and quench of the insulator on the channel with PET-MAD, 10 runs (275 atoms): 1,069 to 1,766 s each on 16 vCPUs (AMD EPYC).", "r²SCAN relaxation of the stack in our DFT code, 10 runs (371 atoms): 182 to 312 s each on 16 vCPUs (AMD EPYC, Intel Xeon)."]}